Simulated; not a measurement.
{"formula": "Ag2MoI4O14", "space_group": "C2/c", "property": "the band gap in the modified Becke–Johnson potential, a semilocal stand-in for a hybrid", "method": {"name": "the mBJ potential, starting from the crystal as relaxed in r²SCAN", "program": "VASP 6.6.1", "run_in": "mBJ", "in_general": "Tran and Blaha's potential (2009) is made for gaps. It is self-consistent on the ground state's structure and magnetic order, without spin–orbit coupling. In our tests against measured gaps, it erred by 0.2 eV without bias for 29 common s–p semiconductors, where r²SCAN was 0.55 too low. mBJ averaged 0.7 too low for wide-gap insulators, 0.4 for empty d shells and 1.3 for copper(I). Open d shells can be far off. VASP gives the potential and its levels, and our own scripts find the band edges.", "caveats": ["The authors of mBJ fitted its two parameters to the measured band gaps of 23 solids, and this crystal may have been among them."]}, "values": {"band_gap_in_mBJ_in_eV": 1.81, "excess_of_the_least_direct_gap_over_the_band_gap_in_mBJ_in_eV": 0.07}, "structure": {"cell": {"a": 12.571, "b": 5.702, "c": 17.516, "beta": 99.07}, "sites": [["Ag", "8f", 0.1747, -0.0014, 0.4615], ["Mo", "4e", 0, 0.9264, 0.25], ["I", "8f", 0.0435, 0.4134, 0.5886], ["I", "8f", 0.2125, 0.5048, 0.8265], ["O", "8f", 0.0128, 0.151, 0.8592], ["O", "8f", 0.0493, 0.3062, 0.9976], ["O", "8f", 0.1093, 0.1107, 0.2552], ["O", "8f", 0.1146, 0.3707, 0.7491], ["O", "8f", 0.1224, 0.3899, 0.3907], ["O", "8f", 0.1619, 0.2553, 0.5681], ["O", "8f", 0.2362, 0.2547, 0.1213]], "relaxed_in": "r²SCAN", "starting_structure": "a measured one from the Crystallography Open Database"}, "notes_on_the_results": {"notes": ["Band gap in mBJ, by VASP, on the structure that r²SCAN gave: 1.81 eV, indirect, from the zone-boundary point k = (1, 0, 0) to a point near k = (0.02, 0.47, 0). The least direct gap is 1.88 eV, at a point near k = (0.86, 0, −0.04). Here k is in the reciprocal axes of the conventional cell.", "The potential's strength c, which follows from the cell's mean of |∇ρ|/ρ, is 1.42. Becke and Johnson's own potential has c = 1.", "Band gap in r²SCAN itself, by our DFT code in the ground state: 2.12 eV, indirect, from the zone-boundary point k = (1, 0, 0) to a point near k = (0.07, 0.46, −0.01)."]}, "run_times": {"this_calculation": ["VASP, mBJ ground state and band-edge search (42 atoms, 15 k-points): 37 min on 16 vCPUs (AMD EPYC)."]}}